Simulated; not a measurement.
{"formula": "NaLaScNbO6", "space_group": "C2/m", "property": "refractive index and optical absorption", "method": {"name": "r²SCAN by independent particles, moved to HSE06's gap, without excitons, local fields, phonons or spin–orbit coupling", "program": "dft", "known_error": "In our tests on 54 crystals with direct gaps over 1.2 eV, it missed the refractive index measured below the gap by 3% on average, while Abbe numbers were about a quarter too high, and absorption near the edge was often only half the measured."}, "notes": ["r²SCAN misplaces the f levels of La, so the transitions from or to them are unreliable.", "The onsets share the error of HSE06's gap. In our tests on 35 oxides of early transition metals to which it gave over 4 eV, HSE06's gap was always wider than the measured one, mostly an edge of absorption, by 1.0 eV on average.", "Coordinates of k are in the reciprocal axes of the conventional cell.", "The remaining notes are on the crystal's structure and ground state.", "In a wide-gap oxide of Ti, V, Nb, Ta, Mo or W, the gap in r²SCAN is typically 0 to 15% below the measured edge of absorption, by our tests."], "values": {"refractive_index_at_long_wavelengths": 2.06, "electronic_permittivity": 4.26, "refractive_index_at_589_nm": 2.11, "refractive_index_at_589_nm_by_polarisation": {"nearly perpendicular to the ab plane": 2.08, "at 6° from a": 2.12, "along b": 2.13}, "birefringence_at_long_wavelengths": 0.04, "birefringence_at_589_nm": 0.044, "abbe_number": 31, "onset_of_direct_absorption_at_1_per_μm_eV": 4.93, "onset_above_band_gap_eV": 0.26, "onset_of_direct_absorption_at_10_per_μm_eV": 5.4, "direct_absorption_at_589_nm_per_μm": 0, "efficiency_of_an_ideal_solar_cell_0.5_μm_thick_by_direct_absorption_percent": 0.0}, "structure": {"cell": {"a": 7.925, "b": 8.019, "c": 8.026, "beta": 90.11}, "sites": [["Na", "4g", 0, 0.247, 0], ["La", "4h", 0, 0.2455, 0.5], ["Sc", "4i", 0.2517, 0, 0.7553], ["Nb", "4i", 0.2491, 0, 0.2351], ["O", "4i", 0.008, 0, 0.2022], ["O", "4i", 0.1885, 0, 0.4984], ["O", "4i", 0.3086, 0, 0.0083], ["O", "4i", 0.4939, 0, 0.3163], ["O", "8j", 0.2515, 0.2431, 0.2758]], "relaxed_in": "r²SCAN", "starting_structure": "a calculated one from the Materials Project"}, "ground_state": {"method": "r²SCAN", "program": "dft", "energy_above_hull_meV_per_atom": 0, "magnetic_order": "none"}, "notes_on_the_results": {"notes": ["Every transition is moved up by 1.12 eV, which makes the least direct gap 4.72 eV, as in HSE06. The band gap in HSE06 is 4.67 eV, and without phonons nothing is absorbed between the two.", "The transition across r²SCAN's least direct gap, at the zone-boundary point k = (0, 0, 0.5), is forbidden or nearly so: its Kane energy 2|p|²/m is under 0.01 eV. The first transition at that point whose mean Kane energy is 1 eV or more lies 0.62 eV higher.", "Some polarisation reaches 1 per μm at 4.82 eV, and at 5.24 eV all of them do, a spread of 0.42 eV. The first polarisation lies at 3° from a and the last at 8° from c, 79° apart.", "Up to 12 eV, the mean ε₂, smoothed by 0.1 eV, has peaks of 5.8 at 7.0 eV and 5.6 at 9.5 eV."]}, "run_times": {"this_property": ["HSE06 single point with band energies (20 atoms, 30 k-points, bands at 6 k-points): 99 s on 16 vCPUs (Intel Xeon).", "r²SCAN single point with independent-particle optics (20 atoms, 64 k-points, 181 bands, k·p interpolation between the k-points): 2.8 min on 4 vCPUs (Intel Xeon).", "r²SCAN single point with independent-particle optics (20 atoms, 64 k-points, 1 k-point for the optics, 78 empty bands): 52 s on 4 vCPUs (Intel Xeon).", "Together these used 41 vCPU-minutes."]}}